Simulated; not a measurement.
{"formula": "Lu2MgCrO6", "space_group": "P-1", "property": "Bader charges", "method": {"name": "r²SCAN+U (U = 1 eV on Cr), with Bader's analysis of the density", "program": "our DFT code", "known_error": "In our tests on over 100 crystals, our DFT code's and VASP's mean charges of an element differed by 0.01 e in the median, and by about 0.3 e at most, in perchlorates, where our DFT code's match a calculation with all the electrons."}, "notes": ["Sites are numbered by element in the order of the structure's list, and are given only where an element's atoms differ by 0.05 e or more.", "A Bader charge is not an oxidation state: in a salt it's usually smaller, and in an alloy it also counts how the atoms share the space.", "Our own script averages the atoms' charges, and gives any maximum of the density on a bond between two like atoms of a non-metal or metalloid to those atoms.", "The remaining notes are on the crystal's structure and ground state.", "r²SCAN+U can choose the wrong magnetic order, or give one to a crystal that really has none.", "With a U, an order of the d orbitals can distort a crystal far more than it really does."], "caution": "The crystal's structure or ground state is in some doubt; see the notes after the results.", "structure": {"cell": {"a": 5.295, "b": 5.295, "c": 5.344, "alpha": 91.21, "beta": 119.16, "gamma": 118.74}, "sites": [["Lu", "2i", 0.4981, 0.7163, 0.2482], ["Mg", "1a", 0, 0, 0], ["Cr", "1g", 0, 0.5, 0.5], ["O", "2i", 0.1349, 0.3251, 0.8171], ["O", "2i", 0.1424, 0.3271, 0.3287], ["O", "2i", 0.4672, 0.856, 0.7373]], "relaxed_in": "r²SCAN+U (U = 1 eV on Cr)", "starting_structure": "a calculated one from the Alexandria database"}, "values": {"mean_charges_e": {"Lu": 2.2, "Mg": 1.75, "Cr": 2.09, "O": -1.37}, "charges_of_unlike_sites_e": {"O1": -1.4, "O2": -1.37, "O3": -1.35}, "mean_basin_volumes_Å3": {"Lu": 12.1, "Mg": 4.3, "Cr": 6.5, "O": 12.2}}, "ground_state": {"method": "r²SCAN+U", "program": "our DFT code", "energy_above_hull_meV_per_atom": 89, "magnetic_order": "antiferromagnetic", "kind_of_order_is_decided_in_this_method": false}, "notes_on_the_results": {"notes": ["The remaining notes are on the crystal's structure and ground state.", "The crystal's relaxation began in space group C2/m with 10 atoms in the primitive cell, and didn't keep that symmetry.", "The magnetic order is undecided, since the lowest states are too close to rank with confidence.", "The gap depends on the order: in r²SCAN+U and on the same k-points, another state, with a net moment of 2.0 μB per formula unit, has a gap that is 0.34 eV narrower.", "In our tests on oxides of tetravalent or pentavalent Cr, so narrow a gap in r²SCAN with a U was typically a quarter of HSE06's. So it may be several times too narrow, though the only one that we could set against measurement was too wide."]}, "run_times": {"this_property": ["Our DFT code, r²SCAN+U single point with Bader charges (20 atoms, 192 k-points, spin-polarised): 85 s on 16 vCPUs (Intel Xeon)."]}}